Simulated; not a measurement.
{"formula": "CsNa(NO3)2", "space_group": "C2/c", "property": "relaxed structure and formation energy", "method": {"name": "r²SCAN", "program": "dft", "known_error": "On oxides and halides in our tests, it missed measured formation enthalpies by 0.07 eV per atom and volumes by 1% on average. Its competing phases and elements may have used any of our builds. Put on one zero, their energies agreed within 0.13 meV per atom in nine of ten, but about one magnetic run in fifty ended in another state."}, "notes": ["The hull is built from a list of measured and predicted phases of these elements, in the same method. Most of those were relaxed by a learned potential and then loosely by DFT, which in a few left the potential's cell as it was.", "A label such as O1 counts that element's sites, in the structure's order.", "The formation energy is relative to bcc Cs, bcc Na, N₂ molecules and O₂ molecules.", "Our list of phases has no other structure of this formula, so none was compared.", "The gap in r²SCAN is typically 20 to 30% too narrow, by our tests."], "values": {"formation_energy_eV_per_atom": -1.013, "energy_above_hull_meV_per_atom": 24, "cohesive_energy_eV_per_atom": 3.85, "band_gap_eV": 3.88, "gap_is_direct": true, "least_direct_gap_eV": 3.88, "density_g_per_cm3": 2.91, "volume_Å3_per_atom": 15.96, "magnetic_order": "none", "dimensions_of_bonding": 3, "is_polar": false, "nearest_neighbours_Å": {"N–O": 1.25, "Na–O": 2.35, "Cs–O": 3.07}, "neighbours": {"Cs": "10 O at 3.07 to 3.34 Å [2 more O at 3.72 Å]", "Na": "6 O (2 at 2.35, 2 at 2.39 and 2 at 2.48 Å) [NaO₆ octahedron, angles 79 to 101°]", "N": "3 O (1 at 1.25 and 2 at 1.26 Å)", "O1": "1 N at 1.25 Å, 1 Na at 2.35 Å and 1 Cs at 3.07 Å", "O2": "1 N at 1.26 Å, 1 Na at 2.48 Å and 2 Cs at 3.19 and 3.34 Å", "O3": "1 N at 1.26 Å, 1 Na at 2.39 Å and 2 Cs at 3.09 and 3.31 Å"}, "shortest_distances_of_other_pairs_Å": {"Cs–N": 3.41}, "lowest_mixture_of_other_formulas": [{"formula": "CsNO3", "space_group": "P3_1", "share_of_atoms": 0.5, "formation_energy_eV_per_atom": -1.072}, {"formula": "NaNO3", "space_group": "R-3c", "share_of_atoms": 0.5, "formation_energy_eV_per_atom": -1.001, "structure_is_from": "the Materials Project"}], "energy_above_that_mixture_meV_per_atom": 24}, "structure": {"cell": {"a": 9.213, "b": 10.303, "c": 7.381, "beta": 114.36}, "sites": [["Cs", "4e", 0, 0.1003, 0.25], ["Na", "4e", 0, 0.6456, 0.25], ["N", "8f", 0.209, 0.3901, 0.2357], ["O", "8f", 0.0831, 0.354, 0.0973], ["O", "8f", 0.1676, 0.1791, 0.7087], ["O", "8f", 0.2148, 0.4958, 0.3233]], "relaxed_in": "r²SCAN", "before_relaxation": {"source": "a calculated one from the Alexandria database", "space_group": "C2/c", "cell": {"a": 9.414, "b": 10.582, "c": 7.44, "beta": 112.9}, "sites": [["Cs", "4e", 0, 0.1022, 0.25], ["Na", "4e", 0, 0.6378, 0.25], ["N", "8f", 0.2162, 0.3863, 0.2358], ["O", "8f", 0.0965, 0.3463, 0.099], ["O", "8f", 0.1615, 0.1801, 0.7003], ["O", "8f", 0.2164, 0.4936, 0.3134]]}}, "notes_on_the_results": {"notes": ["DFT reaches this structure both by itself and after a learned potential has taken the relaxation's first steps. No distortion of lower symmetry was looked for, except any that an order of spins or orbitals brings, so the crystal may be unstable against one.", "Through its 6 O, Na shares corners with 6 N. Through its 3 O, N shares corners with 3 Na. That count leaves out Cs.", "No moments survive from a start with parallel spins.", "The band gap is direct, at a point near k = (0.25, 1, −0.2). The valence bands are as high at the zone-boundary point k = (0, 1, 0), to within 0.01 eV. Here k is in the reciprocal axes of the conventional cell."]}, "run_times": {"relaxation_and_ground_state": ["The learned potential PET-MAD, first guess at the structure, which DFT may not use (20 atoms): 12 s on 4 vCPUs (AMD EPYC).", "r²SCAN single point, 2 runs (20 atoms, 36 k-points, spin-polarised): 26 to 27 s each on 4 vCPUs (Intel Xeon).", "r²SCAN single point (20 atoms, 128 k-points): 9 s on 16 vCPUs (Intel Xeon).", "r²SCAN relaxation, 2 runs (20 atoms): 8 s (3×3×3 k-mesh, 7 steps) and 9 s (36 k-points, 6 steps) on 16 vCPUs (Intel Xeon).", "r²SCAN single point with band energies, 2 runs (20 atoms, 36 k-points): 7 s (bands at 23 k-points) and 14 s (bands at 94 k-points) on 16 vCPUs (Intel Xeon).", "Together these used 17 vCPU-minutes."]}}